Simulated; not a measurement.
{"formula": "KLiSn2Cl6", "space_group": "P1", "property": "orbital make-up of the electronic states", "method": {"name": "r²SCAN+rVV10, with Löwdin's projections of the states", "program": "our DFT code", "known_error": "In our tests on 61 crystals, our DFT code and VASP agreed within 0.05 eV on a centre and 1 point on a share nine times in ten, but another choice of orbitals often changes a share by 10 to 60% of itself, and typically moves a centre by 0.1 eV, or by 0.3 for an early metal's d and 0.7 for a metal's p."}, "notes": ["Our DFT code projects the states on free atoms' orbitals, made orthogonal by Löwdin's method, and our own script averages over energy, so counts and shares are approximate.", "A shell's centre is the mean energy of the middle 80% of its filled states, over all its element's atoms, and its marks are the means around their 10% and 90% points. Its count includes its share of the bonds, so a formally empty shell has one too.", "Energies are from the valence-band top, and states are counted down to −17 eV. A shell may have gaps between its marks, so its centre is a mean and needn't be a level. Weight in a distant band can pull a mark far out, and the centre too.", "The shares of the highest filled and the lowest empty state are means over any states that are degenerate with them. Those within 0.3 eV can differ, since a flatter band nearby can outweigh that state.", "The rest of the states lies in shells that aren't named, such as most elements' outer s, or in no orbital, as between the atoms. Most metals' empty p shells aren't projected on, so their neighbours' counts and shares take in part of that weight.", "These states are calculated without spin–orbit coupling, which would split Sn 5p.", "The remaining notes are on the crystal's structure and ground state.", "The gap of a halide in r²SCAN+rVV10 is typically 25 to 35% too narrow, by our tests."], "caution": "The crystal's structure or ground state is in some doubt; see the notes after the results.", "structure": {"cell": {"a": 6.697, "b": 6.743, "c": 7.599, "alpha": 70.29, "beta": 71.36, "gamma": 64.98}, "sites": [["K", "1a", 0, 0, 0], ["Li", "1a", 0.5147, 0.4331, 0.5368], ["Sn", "1a", 0.1615, 0.2982, 0.2966], ["Sn", "1a", 0.7052, 0.8227, 0.6962], ["Cl", "1a", 0.2423, 0.6229, 0.3212], ["Cl", "1a", 0.4202, 0.1577, 0.8458], ["Cl", "1a", 0.3637, 0.7529, 0.6885], ["Cl", "1a", 0.6789, 0.1064, 0.373], ["Cl", "1a", 0.8434, 0.5844, 0.1308], ["Cl", "1a", 0.8862, 0.322, 0.6199]], "relaxed_in": "r²SCAN+rVV10", "starting_structure": "a calculated one from the Alexandria database"}, "values": {"filled_shells": {"K 3p": {"electrons_per_atom": 6.0, "centre_eV": -12.32, "lower_mark_eV": -12.4, "upper_mark_eV": -12.2}, "Sn 5s": {"electrons_per_atom": 1.8, "centre_eV": -4.36, "lower_mark_eV": -8.0, "upper_mark_eV": -0.3}, "Sn 5p": {"electrons_per_atom": 1.4, "centre_eV": null, "lower_mark_eV": null, "upper_mark_eV": -0.5}, "Cl 3p": {"electrons_per_atom": 5.5, "centre_eV": -2.31, "lower_mark_eV": -4.0, "upper_mark_eV": -1.2}}, "shares_within_0.3_eV_of_the_valence_band_top_percent": {"Cl 3p": 55, "Sn 5s": 31, "Sn 5p": 13, "the rest": 1}, "shares_within_0.3_eV_of_the_conduction_band_bottom_percent": {"Sn 5p": 74, "Cl 3p": 11, "the rest": 14}, "shares_of_the_highest_filled_state_percent": {"Cl 3p": 52, "Sn 5s": 34, "Sn 5p": 13, "the rest": 1}, "shares_of_the_lowest_empty_state_percent": {"Sn 5p": 72, "Cl 3p": 10, "the rest": 18}}, "ground_state": {"method": "r²SCAN+rVV10", "program": "our DFT code", "energy_above_hull_meV_per_atom": 51, "magnetic_order": "none"}, "notes_on_the_results": {"notes": ["Part of Sn 5p lies far down, among the s bands, which pull its lower mark down to −14.6 eV, and can pull its centre too, which comes out at −4.12 eV, so neither is given as a value.", "The highest energy at which K 3p holds most of the states is −12.22 eV, and the next band begins 5.75 eV above that.", "The remaining notes are on the crystal's structure and ground state.", "The crystal's relaxation moved far from the starting structure."]}, "run_times": {"this_property": ["Our DFT code, r²SCAN+rVV10 single point with density of states (10 atoms, 100 k-points, 800-point k-mesh for the density of states): 1.8 min on 16 vCPUs (Intel Xeon)."]}}